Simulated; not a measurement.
{"formula": "Cs2K3NpS6", "space_group": "C2/m", "property": "Bader charges", "method": {"name": "r²SCAN+rVV10, with Bader's analysis of the density", "program": "our DFT code", "known_error": "In our tests on over 100 crystals, our DFT code's and VASP's mean charges of an element differed by 0.01 e in the median, and by about 0.3 e at most, in perchlorates, where our DFT code's match a calculation with all the electrons."}, "notes": ["Sites are numbered by element in the order of the structure's list, and are given only where an element's atoms differ by 0.05 e or more.", "A Bader charge is not an oxidation state: in a salt it's usually smaller, and in an alloy it also counts how the atoms share the space.", "Our own script averages the atoms' charges, and gives any maximum of the density on a bond between two like atoms of a non-metal or metalloid to those atoms.", "The values leave out spin–orbit coupling.", "The remaining notes are on the crystal's structure and ground state.", "With spin–orbit coupling a gap in r²SCAN+rVV10 is usually too narrow, so it needn't be nearer the real one than the gap without."], "caution": "The crystal's structure or ground state is in some doubt; see the notes after the results.", "structure": {"cell": {"a": 8.244, "b": 13.84, "c": 7.262, "beta": 113.46}, "sites": [["Cs", "4g", 0, 0.1632, 0], ["K", "2c", 0, 0, 0.5], ["K", "4h", 0, 0.3262, 0.5], ["Np", "2b", 0, 0.5, 0], ["S", "4i", 0.3271, 0, 0.2106], ["S", "8j", 0.2009, 0.3705, 0.2218]], "relaxed_in": "r²SCAN+rVV10", "starting_structure": "a calculated one from the Alexandria database"}, "values": {"mean_charges_e": {"Cs": 0.78, "K": 0.82, "Np": 2.02, "S": -1.01}, "charges_of_unlike_sites_e": {"S1": -0.95, "S2": -1.04}, "mean_basin_volumes_Å3": {"Cs": 38.4, "K": 23.3, "Np": 16.8, "S": 36.1}}, "ground_state": {"method": "r²SCAN+rVV10", "program": "our DFT code", "energy_above_hull_meV_per_atom": 161, "magnetic_order": "none"}, "notes_on_the_results": {"notes": ["The remaining notes are on the crystal's structure and ground state.", "At its size, the gap in r²SCAN+rVV10 is typically 20 to 40% too narrow, by our tests, and can be under half the real one."]}, "run_times": {"this_property": ["Our DFT code, r²SCAN+rVV10 single point with Bader charges (12 atoms, 5×5×5 k-mesh): 35 s on 16 vCPUs (Intel Xeon)."]}}